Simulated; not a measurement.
{"formula": "Rb2USi4O12", "space_group": "P-1", "property": "spin–orbit splittings at the band edges", "method": {"name": "r²SCAN with spin–orbit coupling", "program": "dft", "known_error": "In our tests on 11 semiconductors with no atom heavier than tellurium, r²SCAN's split-off energies were typically 5% under the measured ones (in Carrier and Wei, arXiv:cond-mat/0403409), while its gaps are usually too narrow, and its spin splittings have had only one test against measurement (Sakano et al., arXiv:1205.3005)."}, "notes": ["The bands, and so the gap, were made self-consistent with spin–orbit coupling, with no atom moved.", "The crystal has an inversion, which with time reversal keeps every level twofold, so no band's spins are split.", "Coordinates of k are in the reciprocal axes of the conventional cell.", "The remaining notes are on the crystal's structure and ground state.", "Where empty 5f levels set the gap, that in r²SCAN can be far narrower than a hybrid functional's, and we haven't tested it against measurement.", "With spin–orbit coupling a gap in r²SCAN is usually too narrow, so it needn't be nearer the real one than the gap without."], "values": {"r²SCAN_gap_without_the_coupling_eV": 2.87, "r²SCAN_gap_with_the_coupling_eV": 2.58, "valence_top_at": "near k = (0.42, 0.46, 0.42)", "conduction_bottom_at": "near k = (0.17, −0.17, 0.08)", "valence_spin_splitting_meV": 0, "valence_spin_splitting_coefficient_α_eV_Å": 0, "conduction_spin_splitting_meV": 0, "conduction_spin_splitting_coefficient_α_eV_Å": 0}, "structure": {"cell": {"a": 6.826, "b": 8.348, "c": 11.243, "alpha": 72.92, "beta": 88.63, "gamma": 77.51}, "sites": [["Rb", "2i", 0.1788, 0.2302, 0.3538], ["Rb", "2i", 0.199, 0.1859, 0.993], ["U", "2i", 0.3214, 0.7853, 0.8278], ["Si", "2i", 0.0327, 0.8211, 0.289], ["Si", "2i", 0.2995, 0.7442, 0.5174], ["Si", "2i", 0.3233, 0.3636, 0.6232], ["Si", "2i", 0.3819, 0.6313, 0.1689], ["O", "2i", 0.0536, 0.0083, 0.8208], ["O", "2i", 0.148, 0.2597, 0.6377], ["O", "2i", 0.1408, 0.6462, 0.8598], ["O", "2i", 0.1639, 0.8611, 0.3922], ["O", "2i", 0.1693, 0.6723, 0.2373], ["O", "2i", 0.2189, 0.5661, 0.5674], ["O", "2i", 0.2764, 0.8441, 0.6187], ["O", "2i", 0.3718, 0.758, 0.0299], ["O", "2i", 0.4266, 0.4309, 0.1788], ["O", "2i", 0.4423, 0.3277, 0.7532], ["O", "2i", 0.4675, 0.3058, 0.5193], ["O", "2i", 0.496, 0.0783, 0.2023]], "relaxed_in": "r²SCAN", "starting_structure": "a measured one from the Crystallography Open Database"}, "ground_state": {"method": "r²SCAN", "program": "dft", "energy_above_hull_meV_per_atom": 0, "magnetic_order": "none"}, "notes_on_the_results": {"notes": ["Without the coupling, neither edge is a threefold level that lies clear of the other bands, so no split-off energy is given."]}, "run_times": {"this_property": ["r²SCAN+SOC single point with band energies (38 atoms, 18 k-points, with a search for the band edges over many further k-points): 39 min on 16 vCPUs (AMD EPYC)."]}}